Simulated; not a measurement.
{"formula": "NaMgBr3", "space_group": "P-6c2", "property": "spin–orbit splittings at the band edges", "method": {"name": "r²SCAN with spin–orbit coupling", "program": "dft", "known_error": "In our tests on 11 semiconductors with no atom heavier than tellurium, r²SCAN's split-off energies were typically 5% under the measured ones (in Carrier and Wei, arXiv:cond-mat/0403409), while its gaps are usually too narrow, and its spin splittings have had only one test against measurement (Sakano et al., arXiv:1205.3005)."}, "notes": ["The bands, and so the gap, were made self-consistent with spin–orbit coupling, with no atom moved.", "The remaining notes are on the crystal's structure and ground state.", "The gap of a halide in r²SCAN+rVV10 is typically 25 to 35% too narrow, by our tests."], "structure": {"cell": {"a": 6.811, "c": 6.675}, "sites": [["Na", "2a", 0, 0, 0], ["Mg", "2c", "1/3", "2/3", 0], ["Br", "6k", 0.0207, 0.3623, 0.25]], "relaxed_in": "r²SCAN+rVV10", "starting_structure": "a calculated one from the Alexandria database"}, "values": {"r²SCAN_gap_without_the_coupling_eV": 4.99, "r²SCAN_gap_with_the_coupling_eV": 4.85, "valence_top_at": "Γ", "conduction_bottom_at": "Γ", "valence_spin_splitting_meV": 0, "valence_spin_splitting_coefficient_α_eV_Å": "under 0.05", "conduction_spin_splitting_meV": 0, "conduction_spin_splitting_coefficient_α_eV_Å": "under 0.05"}, "ground_state": {"method": "r²SCAN+rVV10", "program": "dft", "energy_above_hull_meV_per_atom": 60, "magnetic_order": "none"}, "notes_on_the_results": {"notes": ["Without the coupling, neither edge is a threefold level that lies clear of the other bands, so no split-off energy is given.", "Spins at the valence edge: the band's two branches lie within 1 meV of each other. Near Γ they have no splitting that is linear in k, or one with a coefficient under 0.05 eV Å. The fit gives about 0.017, which is too small to be resolved here.", "Spins at the conduction edge: the band's two branches lie within 1 meV of each other. Near Γ they have no splitting that is linear in k, or one with a coefficient under 0.05 eV Å."]}, "run_times": {"this_property": ["r²SCAN single point, 2 runs (10 atoms): 10 s (4×4×4 k-mesh) and 21 s (6×6×6 k-mesh) on 4 vCPUs (Intel Xeon).", "r²SCAN single point with band energies, 2 runs (10 atoms, 4×4×4 k-mesh): 10 s (bands at 6 k-points) and 25 s (bands at 29 k-points) on 4 vCPUs (Intel Xeon).", "r²SCAN+SOC single point with band energies (10 atoms, 4×4×4 k-mesh, with a search for the band edges over many further k-points): 20 s on 16 vCPUs (Intel Xeon).", "Together these used 9.7 vCPU-minutes."]}}